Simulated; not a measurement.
{"formula": "NbGe2", "space_group": "P6_222", "property": "phonon-limited electrical resistivity", "method": {"name": "Harmonic phonons and their coupling to the electrons by linear response in r²SCAN, without spin–orbit coupling, and then the Boltzmann equation, whose result our own script scales to the converged plasma energy", "program": "dft", "known_error": "In our tests it gave 0.35 to 1.6 times the measured resistivities of 37 compounds, and typically 0.85 times."}, "notes": ["The mesh of phonons stands for a supercell 14 Å wide. The electrons' smearing of 0.4 eV, with which the phonons were calculated, can hide a weak charge-density wave. For the sums over the Fermi surface, the phonons and their coupling were interpolated onto a much denser mesh.", "The resistivity that is given without an axis is the inverse of the conductivity's mean over directions, the mean free path is a mean too, and the plasma energy a root mean square.", "In our tests on 20 superconductors, λ in r²SCAN was typically 1.5 times the value inferred from experiment."], "caution": "Some of these results are doubtful; see the notes after them.", "values": {"resistivity_300K_microohm_cm": 57, "resistivity_by_axis_300K_microohm_cm": {"a": 65, "c": 46}, "resistivity_rise_300K_percent_per_K": 0.37, "resistivity_77K_microohm_cm": 7.4, "resistivity_of_8nm_wire_along_best_of_three_axes_300K_microohm_cm": 59, "current_weighted_mean_free_path_300K_nm": 4.2, "drude_lifetime_300K_fs": 7.2, "electronic_thermal_conductivity_by_wiedemann_franz_300K_W_per_m_K": 13, "plasma_energy_eV": 3.5, "plasma_energy_by_axis_eV": {"a": 3.3, "c": 3.7}, "root_mean_square_fermi_speed_1e6_m_per_s": 0.36, "states_of_both_spins_at_fermi_level_per_eV_per_atom": 0.57, "electron_phonon_coupling_lambda": 0.7, "transport_electron_phonon_coupling": 0.67, "phonon_energy_below_which_half_of_the_transport_coupling_lies_meV": 21, "phonon_energy_below_which_half_of_the_resistivity_at_77K_lies_meV": 19}, "measured": ["The measured resistivity is 29 μΩ cm, along c, at 300 K, by electrical transport measurement, on a single crystal (Sato et al., arXiv:2311.11341, 2023).", "The measured resistivity is 54 μΩ cm, in the basal plane, at 300 K, by electrical transport measurement, on a single crystal (Sato et al., arXiv:2311.11341, 2023).", "A measured resistivity includes scattering by defects, and in a magnet by spins.", "Measured: electron–phonon coupling constant 0.51 (single crystal, by McMillan's formula, inverted McMillan equation).", "Measured: electron–phonon coupling constant 0.51 (by McMillan's formula from the critical temperature, from the heat capacity, on a single crystal).", "Measured: resistivity 67 μΩ cm (hexagonal).", "Measured: resistivity 54 μΩ cm (in the basal plane, 300 K, PPMS resistivity).", "Measured: resistivity 29 μΩ cm (along c, 300 K, PPMS resistivity).", "Measured: resistivity 67 μΩ cm (CrSi2 type, 298 K).", "Measured: resistivity 118 μΩ cm (298 K)."], "structure": {"cell": {"a": 4.979, "c": 6.776}, "sites": [["Nb", "3c", 0.5, 0, 0], ["Ge", "6i", 0.1633, 0.3266, 0]], "relaxed_in": "r²SCAN", "starting_structure": "a calculated one from the Materials Project"}, "ground_state": {"method": "r²SCAN", "program": "dft", "energy_above_hull_meV_per_atom": 0, "magnetic_order": "none"}, "notes_on_the_results": {"notes": ["The density of states is averaged over much less than 0.1 eV, and a mean over that range differs from it.", "In μΩ cm, the resistivity is 1207 times the transport coupling, λ_tr, over the square of the plasma energy in eV, times 0.94 for how fully 300 K excites the phonons, and times 0.90 for the rest: the current favours the states that scatter least, and the bands change within kT of the Fermi level. The rise with temperature and the value at 77 K are by Ziman's formula, which at 77 K lay 10 to 80% above the full Boltzmann equation in our tests.", "The wire is a square one along c, the best of three directions at right angles, whose walls scatter every electron diffusely. Wires in other directions may differ: in our two tests on cubic metals, they gave up to 7% more in NiAl, and about twice as much in ReO₃.", "The mean free path isn't scaled to the converged plasma energy, and its convergence with the mesh for the Fermi surface wasn't checked. With an eighth of the points on the mesh for the Fermi surface, the resistivity comes out within 1%, and the wire's differs by 8%. The full mesh's density of states is within 3% of the converged one. The phonons' own mesh wasn't refined. At q = (0.5, 0, 0) and q = (0.5, 0, 0.5) in the reciprocal axes of the cell that is given, where a distortion would double the primitive cell, the phonons are merely interpolated, so an instability there could be missed.", "The Fermi level lies on a narrow peak, where the density of states is 54% above its mean over about 0.2 eV either way. The smeared phonons don't feel that peak, and scattering would wash it out, so λ may be too high."]}, "run_times": {"this_property": ["r²SCAN single point, 2 runs (9 atoms): 7 s (100 k-points) and 18 s (800 k-points) on 4 vCPUs (AMD EPYC).", "r²SCAN relaxation (9 atoms, 384 k-points, 4 steps): 18 s on 4 vCPUs (AMD EPYC).", "r²SCAN DFPT electron–phonon coupling with its ground state, Boltzmann resistivity and Eliashberg equations (9 atoms, 144 k-points, 18-point q-mesh, 3,888-point fine k- and q-mesh): 58 min on 60 vCPUs (Intel Xeon).", "Together these used 58 vCPU-hours."]}}